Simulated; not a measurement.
{"formula": "Na3Bi2VSe6", "space_group": "C2/m", "property": "Bader charges", "method": {"name": "r²SCAN+rVV10, with Bader's analysis of the density", "program": "our DFT code", "known_error": "In our tests on over 100 crystals, our DFT code's and VASP's mean charges of an element differed by 0.01 e in the median, and by about 0.3 e at most, in perchlorates, where our DFT code's match a calculation with all the electrons."}, "notes": ["A Bader charge is not an oxidation state: in a salt it's usually smaller, and in an alloy it also counts how the atoms share the space.", "Our own script averages the atoms' charges, and gives any maximum of the density on a bond between two like atoms of a non-metal or metalloid to those atoms.", "The values leave out spin–orbit coupling.", "The remaining notes are on the crystal's structure and ground state.", "Without spin–orbit coupling, the gap in r²SCAN+rVV10 of a compound of Pb, Bi or Po can be far wider than the real one, as it is in PbTe and Bi₂Te₃.", "r²SCAN+rVV10 can choose the wrong magnetic order, or give one to a crystal that really has none."], "caution": "The crystal's structure or ground state is in some doubt; see the notes after the results.", "structure": {"cell": {"a": 7.04, "b": 12.201, "c": 7.254, "beta": 108.97}, "sites": [["Na", "2a", 0, 0, 0], ["Na", "4g", 0, 0.3231, 0], ["Bi", "4h", 0, 0.1656, 0.5], ["V", "2d", 0, 0.5, 0.5], ["Se", "4i", 0.277, 0, 0.7273], ["Se", "8j", 0.2285, 0.3479, 0.7284]], "relaxed_in": "r²SCAN+rVV10", "starting_structure": "a calculated one from the Alexandria database"}, "values": {"mean_charges_e": {"Na": 0.85, "Bi": 1.18, "V": 1.45, "Se": -1.06}, "mean_basin_volumes_Å3": {"Na": 9.7, "Bi": 23.0, "V": 11.4, "Se": 34.7}}, "ground_state": {"method": "r²SCAN+rVV10", "program": "our DFT code", "energy_above_hull_meV_per_atom": 26, "magnetic_order": "ferromagnetic"}, "notes_on_the_results": {"notes": ["The remaining notes are on the crystal's structure and ground state.", "A distortion to a lower symmetry strains the crystal by up to 0.2% and shifts atoms by up to 0.02 Å, which is averaged out in the structure that is given."]}, "run_times": {"this_property": ["Our DFT code, r²SCAN+rVV10 single point with Bader charges (48 atoms, 48 k-points, spin-polarised): 61 min on 32 vCPUs (Intel Xeon)."]}}